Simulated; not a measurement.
{"formula": "MoN", "space_group": "P6_3/mmc", "property": "dilute substitutional solute", "of": {"solute": "Ru"}, "method": {"name": "r²SCAN supercell, relaxed in a fixed cell and corrected for its strain", "program": "dft", "known_error": "In pure non-magnetic metals, plain r²SCAN missed 22 measured heats of solution by 0.13 eV on average and up to 0.5, 32 changes of volume by 0.6 Å³ and up to 3.8, with transition metals' the worst, and 18 bindings with a vacancy by 0.07 eV and up to 0.2, and all three heats at saturation were 0.3 to 0.7 eV too high; no compound was checked."}, "notes": ["One atom of Ru took the place of one of Mo or N in a supercell of 96 atoms that repeats every 9.9 Å, and the atoms were relaxed in the fixed cell. Each of three unlike sites was calculated.", "No site between the atoms was calculated. Each relaxation kept its starting symmetry, so a lower form with less would have been missed. Zero-point motion and the entropy of vibrations are left out.", "An element's sites are numbered in the order in which the structure lists them."], "caution": "The crystal's structure or ground state is in some doubt; see the notes after the results.", "structure": {"cell": {"a": 2.846, "c": 11.392}, "sites": [["Mo", "2a", 0, 0, 0], ["Mo", "2b", 0, 0, 0.25], ["N", "4f", "1/3", "2/3", 0.1302]], "relaxed_in": "r²SCAN", "starting_structure": "a calculated one from the Materials Project"}, "values": {"replaces": "Mo", "site": ["Mo", "2a", 0, 0, 0], "heat_of_solution_from_its_element_eV": 1.78, "chemical_potential_of_the_replaced_atom_for_that_heat_from_its_element_eV": 0.0, "heat_of_solution_at_saturation_eV": 1.84, "change_of_volume_Å3_per_solute_atom": -0.4}, "ground_state": {"method": "r²SCAN", "program": "dft", "energy_above_hull_meV_per_atom": 47, "magnetic_order": "none"}, "notes_on_the_results": {"notes": ["Its heat of solution on Mo1 is 1.78 eV, counted from hcp Ru (space group P6_3/mmc). That is for the growth of the host that favours the solute most, with a chemical potential, counted from the element at 0 K, of 0.00 eV for Mo, in equilibrium with solid Mo₅N₆ (structure by analogy). It would be 2.92 eV on Mo2 and 4.85 eV on N, in the growth that favours each. At saturation the heat on Mo1 is 1.84 eV, with chemical potentials, counted from the elements at 0 K, of −0.07 eV for Ru and 0.00 eV for Mo, in equilibrium with solid Mo₅N₆ (structure by analogy) and solid MoRu₃ from the Materials Project. The higher that is, the less dissolves. The host lies 47 meV per atom above its competing phases, which set the chemical potentials. Its own atoms' are on average that much higher, and one element's may be several times that, which would shift the heats.", "Relaxing moves the nearest atoms: 6 N by 0.01 Å outwards on average. By the cell's stress and the host's bulk modulus, each atom of Ru would shrink the crystal by 0.4 Å³, or 4% of a mean atom's volume. The Ru has next to no moment.", "The remaining notes are on the crystal's structure and ground state.", "Another structure of this formula, a measured one (COD 1532798) in space group P6_3mc, lies 14 meV per atom below the crystal."]}, "run_times": {"this_property": ["Choice of a supercell: 2 s on 16 vCPUs (Intel Xeon).", "r²SCAN single point, 3 runs (8 atoms, 2,160 k-points): 9 to 11 s each on 4 vCPUs (AMD EPYC), summing to 30 s.", "r²SCAN single point, 6 runs (96 atoms): from 56 s (3×3×3 k-mesh, spin-polarised) to 5.8 min (180 k-points, spin-polarised) on 16 vCPUs, summing to 14 min.", "r²SCAN relaxation in a fixed cell, 7 runs (96 atoms, 3×3×3 k-mesh): from 35 s (4 steps) to 3.5 min (spin-polarised, 5 steps) on 16 vCPUs (AMD EPYC), summing to 11 min.", "Together these used 6.6 vCPU-hours.", "Its runs, timed or not, include those on the perfect crystal, but not any shared ones behind its elements' energies and its competing phases."]}}